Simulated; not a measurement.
{"conductor": "CoSi2 (fluorite)", "boundary": "Σ11 (113)[1-10] symmetric tilt boundary", "disorientation_deg": 50.5, "guest": "P in place of Co", "series": ["The resistance that guests add to the Σ11 (113)[1-10] symmetric tilt boundary of CoSi2 (fluorite)", "The resistance that P adds to conductors' grain boundaries"], "method": "Landauer transmission at zero bias between two semi-infinite perfect crystals, from plane-wave PAW DFT in our DFT code, in r²SCAN, PBEsol and LAK (the meta-GGA of Lebeda, Aschebrock and Kümmel), all on one structure. The junction's potential comes from a slab of 181 atoms, with about 15 Å or more of each crystal, k-points that span 38 Å or more, a Gaussian smearing of 0.1 eV and no search for lower electronic states. Each crystal's potential comes from a bulk run of its own. The plane waves fade out smoothly around 510 eV in r²SCAN, 390 eV in PBEsol and 570 eV in LAK. The conductance per area, G, is averaged over the electrons' energies at 300 K, with the atoms at rest, and is summed over 483 inequivalent k-points in r²SCAN, which the program refined. With G₁ and G₂ the perfect crystals' ballistic conductances, the specific resistance is 1/G − (1/G₁ + 1/G₂)/2, a formula that takes the arriving electrons' directions to be randomised. 1 fΩ m² is 10⁻¹⁵ Ω m². Those sizes and methods are of the cell with 2.13 guests per nm². The clean boundary has the same cutoffs, in its own repeat.", "structure_found_by": "The clean boundary is flat, ordered and at 0 K. 2,272 trials on interatomic potentials, ranked by the learned potential PET-MAD, proposed its forms, at the crystal's own composition. r²SCAN relaxed the best in a periodic bicrystal, whose boundaries are about 12 Å apart, and this is the lowest that ended soundly, or the simplest that ties with it. It was then set between two perfect crystals at r²SCAN's lattice, which were held at the offset of that bicrystal's grains, and r²SCAN relaxed the 18 Å between them again, in a slab with about 7 Å or more of each. At 1.07 guests per nm², a learned potential proposed the guest's sites, r²SCAN relaxed 8 of them, and the lowest sound one was taken. Each denser cell starts from that site in a smaller repeat, with no new search, so it needn't be the lowest form at its coverage, and whether it would form wasn't calculated. Every cell was relaxed as a bicrystal with guests at one of its two boundaries, whose grains could part and slide, and then between perfect crystals as the clean one was. The guests are an ordered array, and not a random one. The dilute guest had no moment over 0.1 μB, so no cell has spin.", "tests": "On 15 ordered grain boundaries in 11 conductors, 25 Å of each crystal in the slab changed the resistance by at most 0.5%. Relaxing a region about 10 Å thicker around each of those boundaries changed its resistance by at most 2%. As a second code, SIESTA with TBtrans repeated 200 of our smaller ordered boundaries in PBEsol, on the same structures and by the same formula. Of those, 95 had a guest, and 183 were drawn at random. It gave no result on 2 more. Our DFT code's whole resistance differed from SIESTA's by a median 1.3%, and by at most 20%. In seven null tests, in which the guest was the host's own atom in a shaken supercell, the resistance came within 1.5% of the clean boundary's, and our margin for a real change is twice that. Without the refined run, what the guests add in the main method moved by a median 0.2% of the clean boundary's resistance, and by at most 3%, in 51 cells of 19 cases. A null test at copper's coherent twin was then 3.6% off, so without that run the margin is 7% at a boundary that reflects under a tenth.", "lab_check": "We found no usable measurement of what a known amount of an impurity adds to a boundary's resistance. On elemental metals' clean boundaries this method missed its lab check, as in earlier studies, since real polycrystals resisted up to several times as much.", "the_dilute_site": {"about": "In r²SCAN, PBEsol and RPBE, on r²SCAN's structures, scaled to each method's lattice, at a fixed length and at 0 K. A negative energy favours the boundary over the guest's lowest such site in the bulk. In 20 tests, twice the area moved such an energy by about 0.04 eV on average (3 to 6% of the mean size), and by 0.2 eV at most. The lab check above isn't of these energies.", "sort": "in place of Co", "distance_from_the_boundary's_plane_A": 0.04}, "by_coverage": [{"guests_per_nm2": 1.07, "guests'_spacing_along_their_rows_and_between_those_A": [8.4, 11.1], "doubts": ["Some of these results are doubtful; see the notes after them."], "results": {"r²SCAN": {"specific_resistance_fOhm_m2": 1.93, "conductance_per_fOhm_m2": 0.3149, "perfect_crystal's_ballistic_conductance_per_fOhm_m2": 0.802, "percent_of_channels_reflected": 60.7, "program's_estimate_of_the_k_sum's_error_in_the_conductance_percent": 0.6}, "PBEsol": {"specific_resistance_fOhm_m2": 1.86, "conductance_per_fOhm_m2": 0.323, "perfect_crystal's_ballistic_conductance_per_fOhm_m2": 0.811, "percent_of_channels_reflected": 60.2, "program's_estimate_of_the_k_sum's_error_in_the_conductance_percent": 0.5}, "LAK": {"specific_resistance_fOhm_m2": 1.98, "conductance_per_fOhm_m2": 0.3089, "perfect_crystal's_ballistic_conductance_per_fOhm_m2": 0.795, "percent_of_channels_reflected": 61.1, "program's_estimate_of_the_k_sum's_error_in_the_conductance_percent": 0.6}}, "clean_boundary's_specific_resistance_fOhm_m2": {"r²SCAN": 1.99, "PBEsol": 1.87, "LAK": 2.06}, "added_resistance_fOhm_m2": {"r²SCAN": -0.06, "PBEsol": -0.01, "LAK": -0.08}, "added_as_percent_of_the_clean": {"r²SCAN": -3, "PBEsol": -1, "LAK": -4}, "agreement": "The change is within our margin of 3% in some of the methods.", "in_r²SCAN": {"guest's_neighbours_within_1.25_times_its_shortest_bonds_A": {"Si": [2.21, 2.23, 2.43, 2.55], "Co": [2.24, 2.26]}, "widening_over_the_clean_boundary_A": 0.08, "grains'_slide_from_the_start_A": 0.04, "largest_change_in_a_distance_under_3.5_A_from_the_start_A": 0.03, "guest's_Bader_charge_e": "left out, as the program doubted its basins"}, "notes_on_the_results": {"doubts": ["In r²SCAN and PBEsol and LAK this cell or the clean one lacks the second, refined self-consistent run, so their difference is less sure."]}}, {"guests_per_nm2": 2.13, "guests'_spacing_along_their_rows_and_between_those_A": [6.5, 7.2], "doubts": ["Some of these results are doubtful; see the notes after them."], "results": {"r²SCAN": {"specific_resistance_fOhm_m2": 2.08, "conductance_per_fOhm_m2": 0.3002, "perfect_crystal's_ballistic_conductance_per_fOhm_m2": 0.802, "percent_of_channels_reflected": 62.5, "program's_estimate_of_the_k_sum's_error_in_the_conductance_percent": 0.5}, "PBEsol": {"specific_resistance_fOhm_m2": 2.01, "conductance_per_fOhm_m2": 0.3078, "perfect_crystal's_ballistic_conductance_per_fOhm_m2": 0.81, "percent_of_channels_reflected": 62.0, "program's_estimate_of_the_k_sum's_error_in_the_conductance_percent": 0.6}, "LAK": {"specific_resistance_fOhm_m2": 2.15, "conductance_per_fOhm_m2": 0.2939, "perfect_crystal's_ballistic_conductance_per_fOhm_m2": 0.796, "percent_of_channels_reflected": 63.1, "program's_estimate_of_the_k_sum's_error_in_the_conductance_percent": 0.5}}, "clean_boundary's_specific_resistance_fOhm_m2": {"r²SCAN": 1.99, "PBEsol": 1.87, "LAK": 2.06}, "added_resistance_fOhm_m2": {"r²SCAN": 0.1, "PBEsol": 0.14, "LAK": 0.08}, "added_as_percent_of_the_clean": {"r²SCAN": 5, "PBEsol": 8, "LAK": 4}, "agreement": "All 3 methods with a value have it raise the resistance, by 4% to 8%.", "in_r²SCAN": {"guest's_neighbours_within_1.25_times_its_shortest_bonds_A": {"Si": [2.21, 2.21, 2.5, 2.57], "Co": [2.29, 2.3]}, "widening_over_the_clean_boundary_A": 0.2, "grains'_slide_from_the_start_A": 0.14, "largest_change_in_a_distance_under_3.5_A_from_the_start_A": 0.48, "guest's_Bader_charge_e": "left out, as the program doubted its basins"}, "notes_on_the_results": {"doubts": ["In r²SCAN and PBEsol and LAK this cell or the clean one lacks the second, refined self-consistent run, so their difference is less sure."]}}], "the_boundary": {"about": "In r²SCAN, for the clean boundary in the periodic bicrystal. A bond joins unlike atoms within 2.88 Å. An atom is disturbed if its neighbours lie, as a root mean square, over a tenth of the shortest bond from their places in either grain.", "lattice_constants_A": [5.316, 5.316, 5.316], "energy_J_m2": 1.024, "excess_volume_A3_per_A2": 0.06, "repeat's_area_A2": 46.9, "the_boundary's_plane_is": "no mirror or glide plane", "disturbed_atoms_per_nm2": 44.8, "net_bonds_missing_per_nm2": -2.1, "shortest_distances_A": {"bicrystal": {"Co–Co": 2.54, "Co–Si": 2.19, "Si–Si": 2.24}, "bulk": {"Co–Co": 3.76, "Co–Si": 2.3, "Si–Si": 2.66}}}, "structure_at_2.13_guests_per_nm2": {"guest's_place_among_the_atoms_between_counted_from_0": 35, "repeat_in_the_plane_A": [[7.5173, 0.0, 0.0], [1.8793, 6.233, 0.0]], "lower_crystal": {"fills_the_heights_below_A": 2.798, "vectors_A": [[-3.7587, 0.0, 0.0], [1.8793, -6.233, 0.0], [1.8793, -2.8332, 1.6027]], "atoms_A": [["Co", 5.64, 0.632, 0.394], ["Si", 5.64, 1.766, 2.398], ["Si", 5.64, 4.032, 6.404]]}, "atoms_between_A": [["Si", 7.519, 3.462, 3.197], ["Si", 3.76, 3.461, 3.198], ["Co", 3.761, 1.192, 3.596], ["Co", 7.519, 1.193, 3.596], ["Si", 1.881, 5.164, 4.004], ["Si", 5.638, 5.161, 4.007], ["Si", 1.882, 0.625, 4.794], ["Si", 5.639, 0.627, 4.794], ["Co", 7.522, 4.593, 5.211], ["Co", 3.754, 4.591, 5.21], ["Si", 3.759, 2.324, 5.599], ["Si", 7.52, 2.329, 5.59], ["Si", 5.637, 4.036, 6.414], ["Si", 1.88, 4.034, 6.43], ["Co", 5.642, 1.758, 6.798], ["Co", 1.879, 1.751, 6.799], ["Si", 3.751, 5.713, 7.209], ["Si", 7.522, 5.718, 7.207], ["Si", 7.518, 1.206, 7.966], ["Si", 3.761, 1.201, 7.992], ["Co", 5.643, 5.172, 8.45], ["Co", 1.867, 5.155, 8.492], ["Si", 5.648, 2.892, 8.77], ["Si", 1.872, 2.882, 8.777], ["Si", 3.805, 4.58, 9.62], ["Si", 7.46, 4.563, 9.652], ["Co", 3.759, 2.343, 10.021], ["Co", 7.526, 2.287, 10.077], ["Si", 7.491, 0.054, 10.338], ["Si", 5.631, 6.221, 10.475], ["Si", 1.923, 1.642, 11.007], ["Si", 5.601, 1.653, 11.01], ["Co", 7.214, 5.707, 12.117], ["Si", 3.806, 3.311, 12.146], ["Si", 7.545, 3.332, 12.144], ["P", 1.883, 5.01, 12.145], ["Co", 4.071, 5.697, 12.171], ["Si", 5.621, 1.643, 13.278], ["Si", 1.944, 1.652, 13.283], ["Si", 5.667, 6.22, 13.814], ["Si", 0.05, 0.053, 13.951], ["Co", 7.541, 2.287, 14.212], ["Co", 3.778, 2.342, 14.27], ["Si", 7.487, 4.556, 14.651], ["Si", 3.833, 4.584, 14.658], ["Si", 1.894, 2.881, 15.514], ["Si", 5.666, 2.89, 15.52], ["Co", 1.889, 5.154, 15.797], ["Co", 5.669, 5.172, 15.84], ["Si", 3.78, 1.2, 16.299], ["Si", 7.536, 1.205, 16.323], ["Si", 7.545, 5.718, 17.085], ["Si", 3.774, 5.711, 17.079], ["Co", 5.661, 1.757, 17.492], ["Co", 1.897, 1.749, 17.49], ["Si", 1.901, 4.033, 17.86], ["Si", 5.659, 4.035, 17.875], ["Si", 7.539, 2.328, 18.7], ["Si", 3.778, 2.323, 18.691], ["Co", 3.775, 4.59, 19.078], ["Co", 7.543, 4.591, 19.08], ["Si", 5.657, 0.626, 19.496], ["Si", 1.9, 0.624, 19.495], ["Si", 5.658, 5.16, 20.283], ["Si", 1.901, 5.163, 20.285], ["Co", 7.537, 1.192, 20.693], ["Co", 3.779, 1.191, 20.694], ["Si", 3.778, 3.46, 21.091], ["Si", 7.537, 3.461, 21.093]], "upper_crystal": {"fills_the_heights_above_A": 21.491, "vectors_A": [[3.7587, 0.0, 0.0], [-1.8793, 6.233, 0.0], [-1.8793, 2.8332, 1.6027]], "atoms_A": [["Co", 7.537, 5.731, 12.676], ["Si", 7.537, 4.598, 14.68], ["Si", 7.537, 2.331, 18.687]]}}, "run_times": ["r²SCAN relaxation between two leads, in our DFT code (121 atoms): 16 s on one H200.", "r²SCAN relaxation of a bicrystal and its third vector, in our DFT code, 2 runs (90 to 180 atoms): 98 to 175 s each on 32 vCPUs (AMD EPYC, Intel Xeon).", "r²SCAN relaxation of a bicrystal and its third vector, in our DFT code, 2 runs (90 to 180 atoms): 11 to 14 s each on one H200.", "r²SCAN relaxation between two leads, in our DFT code, 2 runs (121 to 242 atoms): 129 to 596 s each on 32 vCPUs (AMD EPYC).", "r²SCAN transmission in our DFT code (362 atoms): 402 s on one H100.", "PBEsol transmission in our DFT code (362 atoms): 349 s on one H100.", "LAK transmission in our DFT code (362 atoms): 449 s on one H100.", "r²SCAN transmission in our DFT code, 2 runs (181 atoms): 1,357 to 1,387 s each on 32 vCPUs (AMD EPYC).", "PBEsol transmission in our DFT code, 2 runs (181 atoms): 2,928 to 5,811 s each on 32 vCPUs (Intel Xeon).", "LAK transmission in our DFT code, 2 runs (181 atoms): 1,946 to 3,809 s each on 32 vCPUs (AMD EPYC)."]}